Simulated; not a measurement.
{"formula": "Sr3NiRhO6", "space_group": "R-3c", "property": "band gap and magnetic moments under pressure", "method": {"name": "r²SCAN+U (U = 2.4 eV on Ni), from cells of slightly less and more volume with the shape and atoms relaxed, at 0 K", "program": "dft", "known_error": "In our tests of r²SCAN on nine mostly stiff crystals without moments, the gap's dE/d ln V was on average 1.0 eV from the measured one and its dE/dP 7 meV per GPa, though a soft crystal's error per GPa can be many times that, and those tests say nothing of a magnet's slopes."}, "notes": ["The remaining notes are on the crystal's structure and ground state.", "r²SCAN+U can choose the wrong magnetic order, or give one to a crystal that really has none."], "caution": "Some of these results are doubtful; see the notes after them.", "structure": {"cell": {"a": 9.593, "c": 11.057}, "sites": [["Sr", "18e", 0.3657, 0, 0.25], ["Ni", "6a", 0, 0, 0.25], ["Rh", "6b", 0, 0, 0], ["O", "36f", 0.0259, 0.174, 0.3863]], "relaxed_in": "r²SCAN+U (U = 2.4 eV on Ni)", "starting_structure": "a calculated one from the Materials Project"}, "values": {"gap_slope_with_pressure_meV_per_GPa": -7.1, "gap_slope_with_log_volume_eV": 0.85, "least_direct_gap_slope_with_log_volume_eV": 0.79, "log_moment_slope_with_log_volume": 0.46, "hydrostatic_bulk_modulus_GPa": 119}, "ground_state": {"method": "r²SCAN+U", "program": "dft", "energy_above_hull_meV_per_atom": 3, "band_gap_eV": 0.08, "magnetic_order": "ferrimagnetic"}, "notes_on_the_results": {"notes": ["With 1% less and more volume (steps of 0.01 in ln V), and the shape and atoms relaxed, in the same magnetic order, the pressure changes by +1.22 and −1.17 GPa, which is a bulk modulus of 119 GPa. Each 1% of volume changes a by 0.35% and c by 0.30%.", "The r²SCAN+U gap changes by −9 meV when squeezed and by +8 meV when stretched, so dE/d ln V is 0.85 eV and dE/dP is −7.1 meV per GPa.", "The least direct gap changes by −10 meV when squeezed and by +6 meV when stretched, so its dE/d ln V is 0.79 eV and its dE/dP is −6.6 meV per GPa.", "The integral of the spin density's size, which is 0.25 μB per atom, changes by −0.47% when squeezed and by +0.45% when stretched, so d ln m/d ln V is 0.46. The net moment doesn't change.", "A slope of under 1 eV in the volume is within the method's error, so even its sign is unsure.", "The remaining notes are on the crystal's structure and ground state.", "A distortion to a lower symmetry strains the crystal by up to 0.8% and shifts atoms by up to 0.04 Å, which is averaged out in the structure that is given.", "The crystal has moments on Rh, which has no U, and in our tests on such compounds so narrow a gap in r²SCAN+U was typically a seventh of HSE06's.", "The ground state leaves out spin–orbit coupling, which is strong on Rh, and can change or remove the moments, and with them the order and any gap."]}, "run_times": {"this_property": ["r²SCAN+U relaxation in a fixed cell, 7 runs (44 atoms, 72 k-points, spin-polarised): from 59 s (1 step) to 3.3 min (5 steps) on 16 vCPUs, summing to 17 min.", "r²SCAN+U single point, 3 runs (22 atoms, 320 k-points, spin-polarised): 33 to 70 s each on 16 vCPUs, summing to 2.7 min.", "r²SCAN+U single point with band energies, 3 runs (22 atoms, 320 k-points, spin-polarised): from 56 s (bands at 233 k-points) to 60 s (bands at 228 k-points) on 16 vCPUs (AMD EPYC), summing to 2.9 min.", "Together these used 6.0 vCPU-hours."]}}